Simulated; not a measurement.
{"formula": "AgCl2F2", "space_group": "P4/mbm", "property": "effective masses", "method": {"name": "r²SCAN+rVV10 without spin–orbit coupling or phonons, as the bare bands' conductivity masses, averaged over each edge's carriers at 300 K", "program": "The DFT code and BoltzTraP2 26.3.1", "known_error": "We have no test on magnets, whose masses depend strongly on the functional."}, "notes": ["A carrier's mass is the harmonic mean over directions.", "The distance to the next band is the least at one k-point, among the states within 0.1 eV of the edge.", "The moments are held in their order, which a real crystal may have lost at 300 K. Another order, even of nearly the same energy, can halve or double a heavy mass.", "The remaining notes are on the crystal's structure and ground state.", "Without a U, the gap in r²SCAN+rVV10 of a compound with moments on an open d shell can be several times too narrow.", "r²SCAN+rVV10 can choose the wrong magnetic order, or give one to a crystal that really has none."], "caution": "Some of these results are doubtful; see the notes after them.", "values": {"electron_mass_mₑ": 2.7, "electron_masses_by_direction_mₑ": {"in the ab plane": 1.8, "along c": 26}, "electron_density_of_states_mass_mₑ": 4.3, "effective_density_of_conduction_states_at_300_K_per_cm3": 2.3e+20, "conduction_bottom_at": "M", "distance_to_the_next_conduction_band_of_its_spin_eV": 1.61, "hole_mass_mₑ": 1.1, "hole_masses_by_direction_mₑ": {"in the ab plane": 0.74, "along c": 15}, "hole_density_of_states_mass_mₑ": 7.1, "effective_density_of_valence_states_at_300_K_per_cm3": 4.8e+20, "valence_top_at": "R", "distance_to_the_next_valence_band_of_its_spin_eV": 0.53}, "structure": {"cell": {"a": 5.674, "c": 5.631}, "sites": [["Ag", "2a", 0, 0, 0], ["Cl", "4h", 0.1243, 0.6243, 0.5], ["F", "4g", 0.3119, 0.8119, 0]], "relaxed_in": "r²SCAN+rVV10", "starting_structure": "a calculated one from the Alexandria database"}, "ground_state": {"method": "r²SCAN+rVV10", "program": "dft", "energy_above_hull_meV_per_atom": 78, "magnetic_order": "antiferromagnetic"}, "notes_on_the_results": {"notes": ["HSE06 puts the valence top at Γ, so the holes' masses may differ from these.", "The gap of these bands, 0.71 eV, is well under HSE06's, 2.04, so their edges may be other states than the real ones, or have other shapes."]}, "run_times": {"this_property": ["r²SCAN+rVV10 single point with band energies, 6 runs (10 atoms, 200 k-points, spin-polarised): from 13 s (bands at 51 k-points) to 24 s (bands at 320 k-points) on 16 vCPUs, summing to 2.0 min.", "BoltzTraP2, band interpolation and Boltzmann transport (10 atoms, 6 bands, 817 irreducible k-points): 27 s on 4 vCPUs (Intel Xeon).", "Together these used 34 vCPU-minutes."]}}